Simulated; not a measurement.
{"formula": "CuN3", "space_group": "I4_1/amd", "property": "the gap, split-off energies, and Rashba and valley splittings of an insulator", "method": {"name": "a study of the band edges with spin–orbit coupling, starting from the crystal as relaxed in r²SCAN", "program": "dft", "settings": {"functional": "r2SCAN"}, "run_in": "r²SCAN with spin–orbit coupling", "as_run": ["The DFT code calculated the crystal again in r²SCAN with spin–orbit coupling, self-consistently and with no atom moved."], "in_general": "The DFT code finds the band edges self-consistently with spin–orbit coupling, on the ground state's structure. A Rashba or other linear coefficient is half the slope at which the spins' branches part, from where time reversal joins them. In r²SCAN, split-off energies lie typically 5% under the measurements in Carrier and Wei (arXiv:cond-mat/0403409). One giant Rashba splitting matches Sakano's photoemission (arXiv:1205.3005). The gaps are too narrow. The DFT code gives the levels and spins. Our own scripts take their differences and slopes, and take the crystal field out of a split-off energy by Hopfield's model."}, "notes": ["The DFT code calculated the crystal again in r²SCAN with spin–orbit coupling, self-consistently and with no atom moved.", "The crystal has an inversion, which with time reversal keeps every level twofold, so no band's spins are split."], "values": {"band_gap_with_spin–orbit_coupling_in_r²SCAN_in_eV": 1.37, "split-off_energy_of_the_valence_edge_in_r²SCAN_in_eV": null, "spin_splitting_at_the_valence_edge_in_r²SCAN_in_meV": 0, "linear_coefficient_of_the_valence_edge's_spin_splitting_in_r²SCAN_in_eV_Å": 0, "share_of_Rashba's_pattern_in_the_valence_edge's_spins_in_r²SCAN_in_%": 0, "share_of_the_valence_edge's_spins_on_one_axis_in_r²SCAN_in_%": null, "overall_share_of_the_valence_edge's_spins_on_one_axis_in_r²SCAN_in_%": null, "split-off_energy_of_the_conduction_edge_in_r²SCAN_in_eV": null, "spin_splitting_at_the_conduction_edge_in_r²SCAN_in_meV": 0, "linear_coefficient_of_the_conduction_edge's_spin_splitting_in_r²SCAN_in_eV_Å": 0, "share_of_Rashba's_pattern_in_the_conduction_edge's_spins_in_r²SCAN_in_%": 0, "share_of_the_conduction_edge's_spins_on_one_axis_in_r²SCAN_in_%": null, "overall_share_of_the_conduction_edge's_spins_on_one_axis_in_r²SCAN_in_%": null, "valley_splitting_of_the_valence_edge_in_r²SCAN_in_meV": 0}, "structure": {"origin_choice": 2, "cell": {"a": 8.355, "c": 5.779}, "sites": [["Cu", "8c", 0, 0, 0], ["N", "8d", 0, 0, 0.5], ["N", "16h", 0, 0.0562, 0.6864]], "relaxed_in": "r²SCAN", "starting_structure": "a measured one from the Crystallography Open Database"}, "notes_on_the_results": {"notes": ["Band gap with the coupling: 1.37 eV, direct, at Γ, against 1.38 eV without it.", "Without the coupling, neither edge is a threefold level that lies clear of the other bands, so no split-off energy is given."]}, "run_times": {"this_calculation": ["r²SCAN+SOC single point with band energies (16 atoms, 45 k-points, with a search for the band edges over many further k-points): 41 s on 16 vCPUs (AMD EPYC)."]}}